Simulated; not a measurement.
{"property": "core-level binding energies and their shifts (XPS)", "surface": "Mo(110), with half a layer of O in threefold hollows (2×1)", "species": "B2H6 (diborane), after a reaction on the surface. It is split into B2H5 (bonded to the surface's Mo and O) and H (bonded to the surface's Mo). Within the adsorbate 2 B–H bonds opened.", "structure_from": "r²SCAN+rVV10 in our DFT code relaxed it, after a search with a learned potential. That search was for the whole adsorbate and met this product on the way, so other products may lie lower, and the barrier to it wasn't calculated. In that functional it lies at -1.30 eV from the clean slab and the free adsorbate.", "series": ["Core levels of the products of the adsorption of B2H6 on metals with adsorbed O, changing the metal, with its usual cover of O", "Core levels of the products of the adsorption of B2H6 on the metals, nitrides and oxides that meet in selective deposition, changing the surface"], "slab": "The slab was cut from the bulk crystal, with 4 atomic layers. The lowest 2 are held at the bulk's places. Here its cell has 64 Mo, 8 O, 2 B and 6 H in all, on 1.12 nm², which makes 0.89 of the added species per nm². The pattern of O is borrowed from W(110).", "definition": "A binding energy is the energy that takes one electron out of that atom's core shell, with the other electrons relaxed and the nuclei held, as in the main line of an X-ray photoelectron spectrum (XPS). It counts from the Fermi level. For a shift from a gas, the clean face's work function is added. A shift is this line less the other, so that a positive one is a higher binding energy. Its initial-state part is the change in the depth of the shell's Kohn–Sham level without a hole, and its final-state part is the rest, which is negative where the hole is better screened. Satellites, multiplets and vibrations are left out.", "method": "Plane-wave PAW DFT in VASP 6.6.1, in r²SCAN, RPBE and PBEsol, all on that one structure, with a cutoff of 450 eV, real-space projectors, Gaussian smearing of 0.15 eV, a Γ-centred 3×3 mesh, and the Coulomb kernel cut off across the vacuum. The PAW files are Mo_sv, O, B and H. Each energy is the difference of two self-consistent total energies, with and without the hole (ΔSCF). The hole is spherical and has no spin, and the rest of the core is frozen. The runs have no spin. The electron goes to the Fermi level. Our own classical correction, for a charge and its mirror image with the calculated dipole, takes out the repulsion of the hole's periodic images. Charges are Bader's, from critic2, and count the hole's own. They're only a rough guide to a shift, since a hole makes its atom's basin swell, and the border between two atoms of one element moves easily. So a species' gain of Bader electrons overstates what the hole draws from the slab, most of all where its atom is bonded to the surface. A bond here is a distance within about 0.4 Å of the sum of two covalent radii.", "scale": "The calculation gives only differences, so each functional is made to match one measured line of each element, which no shift depends on: B 1s at 199.98 eV in BCl3 gas (as given by Beach, 1985); Mo 3d5/2 at 227.9 eV from the Fermi level in molybdenum (as given by the X-Ray Data Booklet); O 1s at 539.9 eV in H2O gas (as given by Ozaki et al., 2016).", "known_errors": "Our lab check was on faces of metals, clean and with atoms or small molecules. r²SCAN missed 19 measured shifts of the substrate's own top atoms by 0.07 eV on average, or 20% of their mean size (RPBE by 0.06 eV and PBEsol by 0.06 eV), and by 0.1 at most, and had the right sign in 15 of the 15 of 0.2 eV or more. It missed 34 binding energies by 0.20 eV on average, or 0.05% (RPBE by 0.26 eV and PBEsol by 0.27 eV), and by 0.7 at most. In a change of those from one species or surface to another it missed by 0.29 eV, or 23% of the changes' mean size. That met our own marks. It had no case like this one, with such a species on this sort of substrate, so these values' errors may be larger. On the molecules by which we chose the PAW files, r²SCAN's shifts differed on average from those of all-electron PySCF, whose whole core relaxes, by 0.10 eV for B (3%; 5 molecules; 0.12 eV in the final-state part alone), 0.17 eV for Mo (3%; 4 molecules; 0.04 eV in the final-state part alone) and 0.03 eV for O (2%; 8 molecules; 0.05 eV in the final-state part alone). In tests on Al, Cu or Ru, a line moved by 0.02 eV on average and 0.07 at most with the holes twice as far apart, at the same coverage (6 holes, in PBEsol); by 0.01 eV on average and 0.02 at most with a finer k-mesh (6 holes, in PBEsol); by 0.04 eV on average and 0.14 at most with a cutoff of 600 eV and exact projectors (6 holes, in r²SCAN). At the top of a tall species the holes' distance moved one by 0.11 eV. No thicker slab of a metal was tested. No shift of a surface species from a free molecule was checked against measurements, and such a one also has the error of the face's vacuum level. The lines are for this coverage, and include the field of the species in the other cells. In three PBEsol tests outside metals, a quarter of the coverage moved a line by 0.14 to 0.37 eV, or 14 to 27% of the species' change to the vacuum level. A line also depends on its structure: bonds 0.02 Å shorter moved one molecule's Hf 4f by 0.22 eV.", "substrate": {"about": "Its own lines are of a hole in a supercell of 64 atoms of the bulk crystal, at the slab's calculated lattice. The scales' crystals have lattices of their own, so even a pure metal's line can differ a little from the one that sets its scale.", "binding_energy_eV": {"Mo 3d5/2": {"r²SCAN": 227.9, "RPBE": 227.9, "PBEsol": 227.9}}, "clean_face's_work_function_eV": {"r²SCAN": 5.09, "RPBE": 4.9, "PBEsol": 5.16}, "work_function_with_the_species_in_r²SCAN_eV": 5.15}, "lines": [{"line": "B 1s", "atom": "B1", "which_is": "B in BH3, bonded to 3 H, and to O and Mo of the surface", "atoms_like_it_with_itself": 1, "bond_lengths_ang": {"H": [1.19, 1.29, 1.31], "surface O": [1.44], "surface Mo": [2.59]}, "height_over_the_clean_face's_outermost_heavy_atom_ang": 1.3, "binding_energy_eV": {"r²SCAN": 189.87, "RPBE": 190.2, "PBEsol": 190.05}, "shifts": [{"from": "free B2H6's B bonded to 4 H and B", "eV": {"r²SCAN": -1.83, "RPBE": -2.0, "PBEsol": -1.8}, "initial-state_part_in_r²SCAN_eV": 1.27, "final-state_part_in_r²SCAN_eV": -3.1}], "in_r²SCAN": {"bader_charge_without_and_with_the_hole_e": [1.92, 0.53], "species'_gain_of_bader_electrons_with_the_hole": 0.68, "correction_for_the_hole's_images_already_included_eV": -0.03}}, {"line": "B 1s", "atom": "B2", "which_is": "B in BH2, bonded to 2 H, and to O of the surface", "atoms_like_it_with_itself": 1, "bond_lengths_ang": {"H": [1.2, 1.2], "surface O": [1.46]}, "height_over_the_clean_face's_outermost_heavy_atom_ang": 1.6, "binding_energy_eV": {"r²SCAN": 189.8, "RPBE": 190.08, "PBEsol": 189.9}, "shifts": [{"from": "free B2H6's B bonded to 4 H and B", "eV": {"r²SCAN": -1.9, "RPBE": -2.12, "PBEsol": -1.95}, "initial-state_part_in_r²SCAN_eV": 0.8, "final-state_part_in_r²SCAN_eV": -2.7}], "in_r²SCAN": {"bader_charge_without_and_with_the_hole_e": [1.94, 0.5], "species'_gain_of_bader_electrons_with_the_hole": 0.76, "correction_for_the_hole's_images_already_included_eV": -0.04}}, {"line": "Mo 3d5/2", "atom": "Mo3", "which_is": "surface Mo bonded to 2 H, O and 10 Mo, and to B of the species", "atoms_like_it_with_itself": 1, "bond_lengths_ang": {"H": [1.88, 1.97], "O": [2.27], "Mo": "2.60 to 3.26", "species B": [2.59]}, "height_over_the_clean_face's_outermost_heavy_atom_ang": -1.1, "binding_energy_eV": {"r²SCAN": 228.0, "RPBE": 227.99, "PBEsol": 227.98}, "shifts": [{"from": "the substrate's own line", "eV": {"r²SCAN": 0.11, "RPBE": 0.09, "PBEsol": 0.08}, "initial-state_part_in_r²SCAN_eV": 0.24, "final-state_part_in_r²SCAN_eV": -0.13}], "in_r²SCAN": {"bader_charge_without_and_with_the_hole_e": [0.46, 0.0], "correction_for_the_hole's_images_already_included_eV": 0.0}}, {"line": "O 1s", "atom": "O4", "which_is": "surface O bonded to 3 Mo, and to B of the species", "atoms_like_it_with_itself": 2, "bond_lengths_ang": {"Mo": [2.09, 2.17, 2.22], "species B": [1.46]}, "height_over_the_clean_face's_outermost_heavy_atom_ang": 0.2, "binding_energy_eV": {"r²SCAN": 531.42, "RPBE": 531.45, "PBEsol": 531.67}, "in_r²SCAN": {"bader_charge_without_and_with_the_hole_e": [-1.37, -0.89], "range_of_the_like_atoms'_initial-state_shifts_from_this_one_eV": [0.0, 0.31], "correction_for_the_hole's_images_already_included_eV": -0.01}}, {"line": "Mo 3d5/2", "atom": "Mo5", "which_is": "surface Mo bonded to H, 2 O and 10 Mo", "atoms_like_it_with_itself": 1, "bond_lengths_ang": {"H": [2.03], "O": [2.04, 2.05], "Mo": "2.60 to 3.24"}, "height_over_the_clean_face's_outermost_heavy_atom_ang": -1.1, "binding_energy_eV": {"r²SCAN": 228.31, "RPBE": 228.26, "PBEsol": 228.25}, "shifts": [{"from": "the substrate's own line", "eV": {"r²SCAN": 0.42, "RPBE": 0.37, "PBEsol": 0.35}, "initial-state_part_in_r²SCAN_eV": 0.51, "final-state_part_in_r²SCAN_eV": -0.09}], "in_r²SCAN": {"bader_charge_without_and_with_the_hole_e": [0.75, 0.28], "correction_for_the_hole's_images_already_included_eV": 0.0}}, {"line": "Mo 3d5/2", "atom": "Mo6", "which_is": "surface Mo bonded to H, O and 10 Mo", "atoms_like_it_with_itself": 1, "bond_lengths_ang": {"H": [1.94], "O": [2.17], "Mo": "2.57 to 3.24"}, "height_over_the_clean_face's_outermost_heavy_atom_ang": -1.2, "binding_energy_eV": {"r²SCAN": 227.82, "RPBE": 227.8, "PBEsol": 227.79}, "shifts": [{"from": "the substrate's own line", "eV": {"r²SCAN": -0.08, "RPBE": -0.1, "PBEsol": -0.1}, "initial-state_part_in_r²SCAN_eV": 0.04, "final-state_part_in_r²SCAN_eV": -0.12}], "in_r²SCAN": {"bader_charge_without_and_with_the_hole_e": [0.36, -0.09], "correction_for_the_hole's_images_already_included_eV": 0.0}}], "agreement_of_the_functionals": {"shifts_whose_sign_they_agree_on": 3, "shifts_whose_sign_they_disagree_on": 0, "other_shifts_within_0.1_eV_of_zero_in_one_or_more": 2, "their_mean_span": "0.11 eV, or 12% of the shifts' mean size"}, "clean_face's_top_atoms'_binding_energies_in_r²SCAN_eV": ["O bonded to 3 Mo, 0.0 Å deep: 530.12", "Mo bonded to 2 O and 10 Mo, 1.1 Å deep: 228.29", "Mo bonded to O and 10 Mo, 1.2 Å deep: 228.05", "Mo bonded to 14 Mo, 3.4 Å deep: 228.01"], "structure": {"about": "In Å, with z along the outward normal. The atoms with lines are numbered, and the rest of the species and the slab's nearest atoms follow.", "cell_ang": [[10.891, 0.0, 0.0], [-3.63, 10.268, 0.0], [0.0, 0.0, 21.0]], "atoms": ["B1 0.00 0.00 0.00", "B2 -0.34 2.42 0.33", "Mo3 -0.88 -0.59 -2.36", "O4 -0.26 2.74 -1.09", "Mo5 -3.48 -0.67 -2.43", "Mo6 -1.78 2.09 -2.51", "H 0.70 2.47 0.91", "H -0.70 1.01 0.38", "H -1.36 2.77 0.85", "H 0.57 -0.50 0.92", "H -0.89 -0.87 -0.40", "O 0.79 0.36 -1.16", "H -2.13 0.50 -1.46", "O -4.88 0.30 -1.30", "O -3.96 -2.29 -1.28", "Mo 1.13 1.95 -2.43", "Mo 0.20 4.47 -2.42", "Mo -4.34 1.93 -2.42", "Mo -0.71 3.26 -4.63", "Mo -2.63 4.59 -2.46", "Mo -4.35 -1.89 -4.63", "Mo -2.54 0.68 -4.67", "Mo 0.09 -3.09 -2.46", "Mo -2.52 -3.22 -2.40", "Mo -1.63 -1.88 -4.65", "Mo 0.19 0.68 -4.61", "Mo -6.29 -0.54 -2.48", "O -1.21 5.42 -1.28", "Mo 2.05 -0.66 -2.43", "O 1.54 -2.27 -1.29", "Mo -3.46 3.26 -4.69", "Mo -5.36 -3.09 -2.48", "Mo -5.26 0.68 -4.63", "Mo 1.09 -1.88 -4.61"]}, "run_times": ["the ground state of a slab in VASP, in PBEsol and then RPBE and then r²SCAN (80 atoms): 2,063 s on 16 vCPUs (AMD EPYC).", "a core hole of a slab in VASP, in PBEsol and then RPBE and then r²SCAN, 6 runs (80 atoms): 2,260 to 4,496 s each on 16 vCPUs (AMD EPYC, Intel Xeon)."]}